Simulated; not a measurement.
{"formula": "Cs2Sn(IO3)6", "space_group": "R-3", "property": "Mössbauer parameters", "of": {"nucleus": "119Sn"}, "method": {"name": "r²SCAN", "program": "dft", "known_error": "In our tests its isomer shifts missed 27 measured ones by 0.12 mm/s on average, and its splittings were typically a quarter off, and too large for tin(II)."}, "notes": ["The parameters are for atoms at rest. Velocities are for the γ ray of 23.87 keV. The splitting has the sign of eQVzz, for the excited level's tabulated quadrupole moment Q of −132 mb (Stone, IAEA, INDC(NDS)-0833, 2021).", "The isomer shift is against CaSnO₃ or SnO₂, from the density at the nucleus by a straight line that is fitted to the measured shifts of 27 sites. How well it ranks similar crystals hasn't been tested.", "Spin–orbit coupling is left out, which can move the gradients at and beside Sn and I. In our tests it moved some heavy elements' by next to nothing, and Bi's in Bi₂Se₃ by over half.", "The remaining notes are on the crystal's structure and ground state.", "The gap in r²SCAN is typically 20 to 30% too narrow, by our tests."], "structure": {"cell": {"a": 11.768, "c": 11.804}, "sites": [["Cs", "6c", 0, 0, 0.3385], ["Sn", "3a", 0, 0, 0], ["I", "18f", 0.0227, 0.4065, 0.7766], ["O", "18f", 0.0348, 0.5738, 0.3598], ["O", "18f", 0.0557, 0.1544, 0.1094], ["O", "18f", 0.0594, 0.5375, 0.13]], "relaxed_in": "r²SCAN", "starting_structure": "a calculated one from the Materials Cloud three-dimensional crystals database, as copied in the data set Massive Atomic Diversity"}, "values": {"sites": {"Sn": {"isomer_shift_mm_per_s": -0.03, "quadrupole_splitting_mm_per_s": 0.08, "Vzz_1e21_V_per_m2": -0.92, "asymmetry": 0, "Vzz_axis": "along c"}}}, "ground_state": {"method": "r²SCAN", "program": "dft", "energy_above_hull_meV_per_atom": 0, "magnetic_order": "none"}, "notes_on_the_results": {"notes": ["By Löwdin's projections, Sn's valence shell holds 0.80 s and 1.46 p electrons, of which the p orbital along the axis of Vzz holds 0.48 electrons, and the two across it 0.49 each on average. These counts move charge from anions to cations, so they compare only between sites with like neighbours, and to about 0.03 electron. In our tests an imbalance of under 0.2 electron followed the gradient poorly. In a few test crystals an s electron was worth about +3.6 mm/s of shift, and a p electron −0.4."]}, "run_times": {"this_property": ["r²SCAN single point with electric field gradients (27 atoms, 100 k-points): 13 s on 16 vCPUs (AMD EPYC).", "r²SCAN single point (27 atoms, 100 k-points): 16 s on 16 vCPUs (AMD EPYC).", "Together these used 7.7 vCPU-minutes."]}}